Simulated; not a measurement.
{"formula": "LiH2PO3", "space_group": "Pna2_1", "property": "Pockels effect", "method": {"name": "r²SCAN perturbation theory for χ⁽²⁾, the Raman tensors, the Born charges and the vibrations at Γ, in a clamped cell at 0 K and at low optical frequency", "program": "The DFT code, with our own scripts for combining those by Veithen, Gonze and Ghosez's formula", "known_error": "The error of these figures isn't known, since our tests against measurement counted no such run."}, "notes": ["The groups that contain hydrogen are held in one orientation here. In a real crystal such groups often turn or are disordered, which can average their share of the effect away.", "The remaining notes are on the crystal's structure and ground state.", "The gap in r²SCAN is typically 20 to 30% too narrow, by our tests."], "caution": "Some of these results are doubtful; see the notes after them.", "values": {"largest_r_pm_per_V": null, "largest_n3r_pm_per_V": null, "largest_n3r_over_the_permittivity_along_the_field_pm_per_V": null}, "structure": {"cell": {"a": 11.033, "b": 5.048, "c": 5.154}, "sites": [["Li", "4a", 0.0796, 0.0141, 0], ["H", "4a", 0.1282, 0.5762, 0.396], ["H", "4a", 0.1599, 0.5013, 0.8632], ["P", "4a", 0.1537, 0.32, 0.4836], ["O", "4a", 0.0693, 0.1218, 0.3614], ["O", "4a", 0.1229, 0.3337, 0.7852], ["O", "4a", 0.2124, 0.771, 0.9414]], "relaxed_in": "r²SCAN", "starting_structure": "a calculated one from the Materials Project"}, "ground_state": {"method": "r²SCAN", "program": "dft", "energy_above_hull_meV_per_atom": 2, "magnetic_order": "none"}, "notes_on_the_results": {"notes": ["This run failed a check, so its figures are only in these notes, as calculated, and aren't given as values. Most of the result comes from the ions, and a proton lies in a short hydrogen bond. Harmonic vibrations describe such a bond poorly, since they leave out the proton's zero-point motion and tunnelling.", "The electrons' response keeps r²SCAN's own gap, which is about 7.8 eV on its k-mesh, though a mesh can miss the band edges. The cell is clamped, as above its acoustic resonances, so the part that a piezoelectric strain adds is left out.", "r in pm/V, with its electrons' and its ions' parts in brackets, and x, y and z along a, b and c: r₄₂ = −1.42 (−0.07, −1.35), r₂₃ = −1.06 (−0.07, −0.99), r₁₃ = +0.75 (+0.18, +0.58), r₃₃ = −0.43 (−0.34, −0.09), r₅₁ = −0.19 (+0.18, −0.37), and symmetry gives the rest.", "The largest coefficient for any polarisation of the light and direction of the field is 1.62 pm/V, for light polarised at θ = 49° from z and φ = 90° from x, and a field at θ = 61° from z and φ = 90° from x. The clamped permittivity along that field is 5.03.", "Of that coefficient, taken as positive, the electrons give +0.15 pm/V and the ions +1.46. The ions' largest part comes from the vibration at 2646 cm⁻¹ (+0.27 pm/V, with its kinetic energy 92% on H).", "The electrons' refractive index n at low frequency is 1.524 for light polarised along a, 1.540 along b and 1.520 along c. A field E changes the refractive index n by −n³rE/2.", "The product n³r reaches 5.80 pm/V, for about the same light and field as r.", "The ratio of n³r to the clamped permittivity along the field reaches 1.16 pm/V, for about the same light and field as r.", "A proton lies in a short hydrogen bond, which harmonic vibrations describe poorly, so the ions' part is rough."]}, "run_times": {"this_property": ["r²SCAN DFPT Raman tensors and χ⁽²⁾ with their ground state (28 atoms, 18 k-points, 32-point k-mesh for the density and further k-points of its own for the field's response): 37 s on 16 vCPUs (AMD EPYC).", "r²SCAN DFPT Γ-point phonons, permittivity and Born charges with their ground state (28 atoms, 32 k-points, further k-points of its own for the field's response): 38 s on 16 vCPUs (AMD EPYC).", "Together these used 20 vCPU-minutes."]}}